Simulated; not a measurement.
{"formula": "In2AlP3", "space_group": "I-4m2", "property": "surface energy and band edges", "of": {"face": "(0 0 1)", "terminations": ["P, with In at 1.52 Å, P at 3.05 Å and Al at 4.33 Å beneath it as cut", "In, with P at 1.53 Å and Al at 2.81 Å beneath it as cut"]}, "method": {"name": "r²SCAN on a slab", "program": "dft"}, "notes": ["The cut breaks 12.1 In–P (2.54 Å) bonds per nm², for the two new faces together.", "The slab's two sides differ, so its energy and stress are their means, and any pair of numbers is in the order of the terminations.", "The slab is bare and stoichiometric. A learned potential (PET-OMat) chose its cut.", "The remaining notes are on the crystal's structure and ground state.", "The gap in r²SCAN is typically 20 to 30% too narrow, by our tests."], "caution": "Some of these results are doubtful; see the notes after them.", "structure": {"cell": {"a": 4.067, "c": 17.308}, "sites": [["In", "4e", 0, 0, 0.3377], ["Al", "2a", 0, 0, 0], ["P", "2c", 0, 0.5, 0.25], ["P", "4f", 0, 0.5, 0.5737]], "relaxed_in": "r²SCAN", "starting_structure": "a calculated one, made by putting other elements into a structure from the Materials Project or the Crystallography Open Database and relaxing it with the learned potential PET-OMat", "slab": {"atoms": 36, "thickness_A": 26.0, "surface_cell": {"a": 4.07, "b": 8.13, "gamma": 90.0}}}, "values": {"mean_surface_energy_J_per_m2": null, "ionisation_energy_eV": null, "electron_affinity_eV": null}, "ground_state": {"method": "r²SCAN", "program": "dft", "energy_above_hull_meV_per_atom": 15, "magnetic_order": "none"}, "notes_on_the_results": {"notes": ["As cut, the slab has an electric field inside, from a polar cut or from charge that passes between its sides, and it wasn't relaxed. Another termination of this face needn't have one. Such a field tilts a slab's levels, and makes its energy depend on its thickness. So its figures are unreliable, and none is given as a value."], "on_the_method": {"known_error": "None applies, since it gives no value."}}, "run_times": {"this_property": ["The learned potential PET-OMat, first guess at the structure, which DFT may not use (6 atoms): 11 s on 4 vCPUs (AMD EPYC).", "The learned potential PET-OMat, screening and relaxations of candidate slabs, 4 runs (at most 128 atoms): from 22 s (1 face) to 3.1 min (13 faces) on 16 vCPUs, summing to 5.4 min.", "r²SCAN relaxation in a fixed cell, 6 runs (cell with vacuum): from 16 s (24 atoms, 9 k-points, 7 steps) to 32 s (54 atoms, 6 k-points, 6 steps) on 16 vCPUs (AMD EPYC), summing to 2.2 min.", "r²SCAN single point, 13 runs: from 17 s (36 atoms, 8 k-points, cell with vacuum) to 2.0 min (36 atoms, 100 k-points, cell with vacuum) on 16 vCPUs (AMD EPYC), summing to 10 min.", "r²SCAN single point, 12 runs: from 8 s (6 atoms, 96 k-points) to 86 s (6 atoms, 1,428 k-points) on 4 vCPUs (AMD EPYC), summing to 5.5 min.", "r²SCAN single point with band energies, 3 runs (cell with vacuum): from 41 s (36 atoms, 16 k-points, bands at 38 k-points) to 67 s (54 atoms, 10 k-points, bands at 21 k-points) on 16 vCPUs (AMD EPYC), summing to 2.7 min.", "r²SCAN single point with band energies, 2 runs (6 atoms, bands at 1 k-point): 6 s (64 k-points) and 6 s (75 k-points) on 4 vCPUs (AMD EPYC).", "HSE06 single point with band energies (6 atoms, 64 k-points, bands at 1 k-point): 12 s on 16 vCPUs (Intel Xeon).", "HSE06 single point, 3 runs (cell with vacuum): from 30 s (24 atoms, 9 k-points) to 55 s (36 atoms, 3 k-points) on 16 vCPUs (AMD EPYC), summing to 2.3 min.", "Together these used 6.5 vCPU-hours.", "These runs were for 6 cuts of its faces together."]}}